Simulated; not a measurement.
{"formula": "LiSrLuS3", "space_group": "C2/m", "property": "band gap", "method": {"name": "HSE06, without phonons or spin–orbit coupling, but for the values that name the coupling", "program": "dft", "known_error": "In our tests on 150 semiconductors to which it gave 1 to 4 eV, HSE06 missed the measured gap by 0.3 eV on average, and was up to about 1 eV too narrow in ionic ones."}, "notes": ["Coordinates of k are in the reciprocal axes of the conventional cell."], "structure": {"cell": {"a": 16.716, "b": 3.912, "c": 8.266, "beta": 104.1}, "sites": [["Li", "4i", 0.0036, 0, 0.701], ["Sr", "4i", 0.3651, 0, 0.9346], ["Lu", "4i", 0.3349, 0, 0.4154], ["S", "2a", 0, 0, 0], ["S", "2d", 0, 0.5, 0.5], ["S", "4i", 0.169, 0, 0.3622], ["S", "4i", 0.174, 0, 0.8074]], "relaxed_in": "r²SCAN", "starting_structure": "a calculated one from the Open Quantum Materials Database"}, "values": {"band_gap_eV": 2.65, "gap_type": "indirect", "valence_top_at": "Γ", "conduction_bottom_at": "zone-boundary point k = (1, 0, 0)", "least_direct_gap_eV": 2.87, "least_direct_gap_at": "zone-boundary point k = (1, 0, 0)", "band_gap_with_spin_orbit_eV": 2.64}, "ground_state": {"method": "r²SCAN", "program": "dft", "energy_above_hull_meV_per_atom": 9, "band_gap_eV": 2.1, "magnetic_order": "none"}, "notes_on_the_results": {"notes": ["The gap with spin–orbit coupling is HSE06's, less the 0.01 eV that the coupling takes from the gap in r²SCAN on this structure."]}, "run_times": {"this_property": ["HSE06 single point with band energies (12 atoms, 36 k-points, bands at 3 k-points): 10 s on 16 vCPUs (AMD EPYC).", "r²SCAN+SOC single point with band energies (12 atoms, 36 k-points, with a search for the band edges over many further k-points): 7 s on 16 vCPUs (AMD EPYC).", "Together these used 4.5 vCPU-minutes.", "Of these, the runs added for a study of the band edges with spin–orbit coupling (methods run: r²SCAN+SOC) used 1.9 vCPU-minutes.", "A calculation may also rest on runs that weren't added for it."]}}